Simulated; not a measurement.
{"material": "I4/mcm W₅Si₃(101) on Pm-3m Pd₃Sn(111)", "family": "joints between two conductors", "design": {"substrate": "Pd3Sn", "film": "W5Si3", "fit": 1}, "method": "One abrupt interface between two stoichiometric slabs in vacuum, at 0 K, with the film strained to the substrate. Each crystal was relaxed beforehand in r²SCAN+rVV10 in VASP. The learned potential PET-MAD ranked its faces and endings, and with D3 chose the arrangement, and but for a ferromagnet set the film's thinning and inner displacements and each slab's far face, which DFT holds as they are. r²SCAN+rVV10 in our DFT code (PAW, 480 eV, dipole correction) relaxed up to 6 Å on each side of the interface, and the same atoms of each slab alone, for up to three pairs of endings. The values are those of the pair with the highest work of separation less what its two cuts cost in the potential.", "check_against_measurements": {"summary": "The works were compared with published values for 30 pairs. The 6 pairs of solid elements, whose values rest on estimated surface energies, were 0.27 J/m² off (root mean square), but the 24 of a metal on a carbide, nitride or boride, mostly measured as liquid drops and then raised by 28% (the median by which the solid metals' calculated surface energies exceed their liquids' measured surface tensions), were 1.3 J/m² too high on average, and their differences hardly beat predicting none (1.15 against 1.26 J/m²). The work functions of 41 faces, nearly all of elements, were 0.31 eV off, and 0.11 eV too low on average. Works between other compounds, and the distance, are unchecked. About a fifth of the library was added after this comparison: most of its magnets, ordered alloys and semimetals, every crystal of over 24 atoms, and those with Pr, Nd or a noble gas.", "properties": {"work of separation": {"bar": "missed, with an error in a change of 1.18 J/m², against a bar of 0.45 and 1.44 for predicting no change", "least_change_taken_as_resolved": "1.45 J/m²"}, "contact potential": {"bar": "missed, with an error in a change of 0.41 eV, against a bar of 0.30 and 0.82 for predicting no change", "least_change_taken_as_resolved": "0.45 eV"}}}, "known_limit": "Where a line on other endings gives only their values, their warnings weren't printed. Such an ending may have a field, charge in its bands, next to no gap or rearranged atoms, as about half of those in a test of junctions did.", "warnings": ["Nothing tests whether the two crystals would react, or whether this interface could be grown. Other faces, endings or oxygen contents can give very different values."], "substrate": {"formula": "Pd3Sn", "space_group": "Pm-3m", "lattice_lengths_A": [3.993, 3.993, 3.993], "face": "(111)", "cells_in_the_ending": 1, "outer_planes_before_relaxing": "Pd₃Sn, Pd₃Sn at 2.3 Å", "bare_work_function_eV": 4.74}, "film": {"formula": "W5Si3", "space_group": "I4/mcm", "lattice_lengths_A": [9.595, 9.595, 4.925], "face": "(101)", "cells_in_the_ending": 1, "outer_planes_before_relaxing": "W, WSi at 0.5 Å, W₂Si at 0.8 Å, Si at 1.1 Å", "bare_work_function_eV": 4.67}, "fit": "2 cells of W₅Si₃(101) on 4 of Pd₃Sn(111), with [010] along [1-21], in 110.5 Å² and 176 atoms; the film is strained by +4.7% and +1.9% in the plane and −2.3% along its normal", "values": {"work_of_separation_J_per_m2": 3.4, "shortest_distance_across_A": 2.4, "contact_potential_eV": -0.07}, "standard_errors": {}, "definitions": {"work_of_separation_J_per_m2": "The energy to part the interface into two relaxed slabs, with the film still strained.", "shortest_distance_across_A": "The shortest distance between an atom of the substrate and one of the film.", "contact_potential_eV": "The film's work function less the substrate's, on the bare faces that join."}, "search": ["the learned potential PET-MAD, with D3's dispersion, relaxed 48 placings of 3 pairs of endings, and has a work of separation of 3.62 J/m² for this one", "Pd₃Sn ends, before relaxing and in one cell of its face, in Pd₃Sn, Pd₃Sn at 2.3 Å", "W₅Si₃ ends, before relaxing and in one cell of its face, in W, WSi at 0.5 Å, W₂Si at 0.8 Å, Si at 1.1 Å"], "other_endings": ["in the same DFT with W₅Si₃ ending in WSi, W₂Si at 0.4 Å, Si at 0.7 Å, W at 1.1 Å, which ranks 0.27 J/m² behind: contact potential −0.18 eV and work of separation 3.31 J/m²", "in the same DFT with W₅Si₃ ending in W, W at 0.7 Å, WSi at 1.2 Å, W₂Si at 1.5 Å, which ranks 0.34 J/m² behind: contact potential −0.30 eV and work of separation 3.25 J/m²"], "bonding": "shortest distance across 2.40 Å (Si–Pd, the film's atom first); contacts within 1.17 times their covalent radii and 0.7 Å of both atoms' shortest: Si–Pd 11.8 per nm² at 2.40–2.84 Å, W–Pd 16.3 per nm² at 2.67–3.01 Å, W–Sn 4.5 per nm² at 2.79–2.95 Å, Si–Sn 0.9 per nm² at 2.85 Å", "structure": {"cell_A": [[0.0, 9.781, 0.0], [-11.294, 0.0, 0.0], [0.0, 0.0, 35.84]], "symbols": "Pd Pd Pd Sn Pd Pd Pd Sn Pd Pd Pd Sn Pd Pd Pd Sn Pd Pd Pd Sn Pd Pd Pd Sn Pd Pd Pd Sn Pd Pd Pd Sn Pd Pd Pd Sn Pd Pd Pd Sn Pd Pd Pd Sn Pd Pd Pd Sn Pd Pd Pd Sn Pd Pd Pd Sn Pd Pd Pd Sn Pd Pd Pd Sn Pd Pd Pd Sn Pd Pd Pd Sn Pd Pd Pd Sn Pd Pd Pd Sn W Si W W Si W Si W W Si W W Si W Si W W Si W W Si W Si W W Si W W Si W Si W W Si W W Si W Si W W Si W W Si W Si W W Si W W Si W Si W W Si W W Si W Si W W Si W W Si W Si W W Si W W Si W Si W W Si W W Si W Si W W Si W W Si W Si W", "substrate_atoms": 80, "positions_from_the_learned_potential_A": [[-1.4, 0.81, 6.78], [-2.82, 3.26, 6.77], [-4.23, 0.81, 6.77], [-5.65, 3.26, 6.68], [-4.25, 2.45, 9.02], [-2.82, 9.78, 9.02], [-1.41, 2.45, 9.02], [-11.29, 9.78, 9.0], [-7.06, 4.08, 11.31], [-5.65, 1.63, 11.31], [-4.24, 4.08, 11.31], [-2.82, 1.63, 11.31], [-1.45, 0.78, 13.61], [-2.85, 3.25, 13.62], [-4.2, 0.81, 13.65], [-5.63, 3.25, 13.57], [-4.19, 2.42, 16.11], [-2.8, 9.69, 16.8], [-1.42, 2.41, 15.89], [-5.6, 0.01, 15.73], [-4.23, 5.7, 6.78], [-5.65, 8.16, 6.77], [-7.06, 5.71, 6.77], [-8.47, 8.15, 6.68], [-7.07, 7.34, 9.02], [-5.65, 4.89, 9.02], [-4.23, 7.34, 9.02], [-2.82, 4.89, 9.0], [-9.88, 8.97, 11.31], [-8.47, 6.52, 11.31], [-7.06, 8.97, 11.31], [-5.65, 6.52, 11.31], [-4.25, 5.73, 13.6], [-5.64, 8.14, 13.62], [-7.04, 5.71, 13.59], [-8.48, 8.15, 13.6], [-7.1, 7.28, 15.94], [-5.67, 4.85, 15.95], [-4.28, 7.33, 16.03], [-8.48, 4.86, 15.76], [-7.05, 0.81, 6.78], [-8.47, 3.26, 6.77], [-9.88, 0.81, 6.77], [-0.0, 3.26, 6.68], [-9.89, 2.45, 9.02], [-8.47, 9.78, 9.02], [-7.06, 2.45, 9.02], [-5.64, 9.78, 9.0], [-1.41, 4.08, 11.31], [-0.0, 1.63, 11.31], [-9.88, 4.08, 11.31], [-8.47, 1.63, 11.31], [-7.08, 0.81, 13.59], [-8.48, 3.25, 13.6], [-9.88, 0.85, 13.58], [-0.02, 3.25, 13.58], [-9.86, 2.47, 16.03], [-8.54, 0.02, 15.95], [-7.0, 2.42, 15.91], [-11.26, 0.03, 15.73], [-9.87, 5.7, 6.78], [-11.29, 8.16, 6.77], [-1.41, 5.71, 6.77], [-2.83, 8.15, 6.68], [-1.42, 7.34, 9.02], [-0.0, 4.89, 9.02], [-9.88, 7.34, 9.02], [-8.47, 4.89, 9.0], [-4.24, 8.97, 11.31], [-2.82, 6.52, 11.31], [-1.41, 8.97, 11.31], [0.0, 6.52, 11.31], [-9.88, 5.74, 13.59], [-11.25, 8.15, 13.62], [-1.4, 5.72, 13.6], [-2.82, 8.15, 13.66], [-1.35, 7.35, 15.92], [-11.25, 4.89, 15.88], [-9.89, 7.33, 16.16], [-2.92, 4.91, 15.77], [-4.41, 4.65, 29.16], [-10.82, 5.2, 29.03], [-5.68, 7.48, 28.76], [-9.03, 7.07, 28.92], [-3.11, 6.88, 29.06], [-0.57, 7.57, 28.52], [-1.26, 0.31, 28.79], [-1.88, 4.69, 28.11], [-3.29, 9.03, 27.56], [-4.07, 3.59, 26.9], [-4.61, 6.09, 26.85], [-7.66, 6.82, 26.85], [-2.08, 6.83, 26.71], [-10.71, 6.1, 26.55], [-5.57, 8.49, 26.37], [-0.78, 9.0, 25.98], [-2.1, 4.61, 25.36], [-2.95, 0.28, 25.01], [-3.46, 7.56, 24.71], [-6.5, 6.8, 24.62], [-0.86, 6.82, 24.58], [-9.52, 7.54, 24.49], [-4.39, 5.17, 24.26], [-10.86, 4.62, 23.85], [-0.92, 9.01, 23.22], [-1.74, 3.58, 22.8], [-2.25, 6.11, 22.61], [-5.3, 6.82, 22.46], [-10.93, 6.8, 22.47], [-2.7, 1.16, 22.39], [-3.22, 8.46, 22.09], [-4.04, 4.11, 21.72], [-11.02, 4.64, 20.99], [-0.49, 0.25, 20.67], [-1.06, 7.54, 20.49], [-4.1, 6.83, 20.24], [-9.7, 6.81, 20.35], [-1.55, 2.6, 20.31], [-2.11, 5.16, 20.24], [-2.78, 9.53, 19.65], [-4.19, 4.07, 18.99], [-4.62, 8.47, 18.28], [-11.11, 6.14, 18.44], [-2.68, 6.56, 18.15], [-8.53, 6.8, 18.07], [-5.92, 6.24, 18.3], [-0.9, 8.52, 18.07], [-1.48, 4.11, 18.04], [-10.05, 9.54, 29.16], [-5.17, 0.3, 29.03], [-0.03, 2.59, 28.76], [-3.39, 2.18, 28.92], [-8.76, 1.99, 29.06], [-6.22, 2.68, 28.52], [-6.91, 5.2, 28.79], [-7.53, 9.58, 28.11], [-8.94, 4.14, 27.56], [-9.71, 8.48, 26.9], [-10.26, 1.2, 26.85], [-2.01, 1.93, 26.85], [-7.73, 1.94, 26.71], [-5.07, 1.21, 26.55], [-11.21, 3.6, 26.37], [-6.43, 4.11, 25.98], [-7.75, 9.5, 25.36], [-8.59, 5.17, 25.01], [-9.11, 2.67, 24.71], [-0.86, 1.91, 24.62], [-6.51, 1.93, 24.58], [-3.87, 2.65, 24.49], [-10.04, 0.28, 24.26], [-5.21, 9.51, 23.85], [-6.57, 4.12, 23.22], [-7.39, 8.47, 22.8], [-7.9, 1.23, 22.6], [-10.94, 1.94, 22.45], [-5.29, 1.91, 22.47], [-8.34, 6.05, 22.39], [-8.85, 3.58, 22.05], [-9.68, 9.01, 21.72], [-5.37, 9.53, 21.01], [-6.16, 5.13, 20.67], [-6.7, 2.63, 20.48], [-9.75, 1.96, 20.22], [-4.08, 1.91, 20.34], [-7.18, 7.49, 20.31], [-7.76, 0.27, 20.23], [-8.44, 4.64, 19.56], [-9.81, 8.96, 18.97], [-10.3, 3.6, 18.18], [-5.47, 1.25, 18.37], [-8.31, 1.73, 18.17], [-2.88, 1.95, 18.09], [-0.3, 1.32, 18.26], [-6.53, 3.66, 17.99], [-7.09, 8.99, 18.05]], "relaxed_positions_A": [[-1.4, 0.81, 6.78], [-2.82, 3.26, 6.77], [-4.23, 0.81, 6.77], [-5.65, 3.26, 6.68], [-4.25, 2.45, 9.02], [-2.82, 9.78, 9.02], [-1.41, 2.45, 9.02], [-11.29, 9.78, 9.0], [-7.06, 4.08, 11.31], [-5.65, 1.63, 11.31], [-4.24, 4.08, 11.31], [-2.82, 1.63, 11.31], [-1.45, 0.78, 13.6], [-2.87, 3.24, 13.63], [-4.2, 0.81, 13.67], [-5.64, 3.24, 13.56], [-4.21, 2.39, 16.17], [-2.87, 9.68, 16.9], [-1.45, 2.39, 15.89], [-5.62, 0.02, 15.76], [-4.23, 5.7, 6.78], [-5.65, 8.16, 6.77], [-7.06, 5.71, 6.77], [-8.47, 8.15, 6.68], [-7.07, 7.34, 9.02], [-5.65, 4.89, 9.02], [-4.23, 7.34, 9.02], [-2.82, 4.89, 9.0], [-9.88, 8.97, 11.31], [-8.47, 6.52, 11.31], [-7.06, 8.97, 11.31], [-5.65, 6.52, 11.31], [-4.26, 5.72, 13.61], [-5.63, 8.14, 13.63], [-7.04, 5.71, 13.59], [-8.47, 8.15, 13.59], [-7.09, 7.27, 15.95], [-5.68, 4.84, 15.97], [-4.29, 7.3, 16.09], [-8.5, 4.87, 15.72], [-7.05, 0.81, 6.78], [-8.47, 3.26, 6.77], [-9.88, 0.81, 6.77], [-0.0, 3.26, 6.68], [-9.89, 2.45, 9.02], [-8.47, 9.78, 9.02], [-7.06, 2.45, 9.02], [-5.64, 9.78, 9.0], [-1.41, 4.08, 11.31], [0.0, 1.63, 11.31], [-9.88, 4.08, 11.31], [-8.47, 1.63, 11.31], [-7.08, 0.81, 13.61], [-8.49, 3.24, 13.61], [-9.89, 0.86, 13.59], [-0.03, 3.27, 13.57], [-9.88, 2.47, 16.07], [-8.55, 0.01, 15.94], [-7.05, 2.43, 15.93], [-11.27, 0.05, 15.74], [-9.87, 5.7, 6.78], [-11.29, 8.16, 6.77], [-1.41, 5.71, 6.77], [-2.83, 8.15, 6.68], [-1.42, 7.34, 9.02], [-0.0, 4.89, 9.02], [-9.88, 7.34, 9.02], [-8.47, 4.89, 9.0], [-4.24, 8.97, 11.31], [-2.82, 6.52, 11.31], [-1.41, 8.97, 11.31], [0.0, 6.52, 11.31], [-9.89, 5.75, 13.6], [-11.24, 8.16, 13.62], [-1.41, 5.73, 13.61], [-2.83, 8.15, 13.65], [-1.37, 7.43, 15.93], [-11.27, 4.91, 15.9], [-9.9, 7.32, 16.22], [-2.91, 4.9, 15.75], [-4.37, 4.64, 29.23], [-10.78, 5.18, 29.11], [-5.64, 7.47, 28.83], [-9.0, 7.05, 28.99], [-3.07, 6.87, 29.13], [-0.53, 7.55, 28.59], [-1.22, 0.29, 28.86], [-1.84, 4.68, 28.18], [-3.25, 9.01, 27.64], [-4.03, 3.57, 26.97], [-4.57, 6.07, 26.92], [-7.62, 6.8, 26.92], [-2.04, 6.82, 26.78], [-10.67, 6.08, 26.62], [-5.53, 8.47, 26.45], [-0.74, 8.98, 26.05], [-2.06, 4.6, 25.43], [-2.91, 0.26, 25.08], [-3.42, 7.55, 24.78], [-6.46, 6.79, 24.69], [-0.83, 6.8, 24.65], [-9.48, 7.52, 24.56], [-4.35, 5.15, 24.33], [-10.82, 4.6, 23.92], [-0.89, 9.0, 23.29], [-1.7, 3.56, 22.87], [-2.24, 6.09, 22.66], [-5.25, 6.79, 22.51], [-10.89, 6.79, 22.54], [-2.65, 1.12, 22.46], [-3.2, 8.44, 22.17], [-4.0, 4.11, 21.81], [-11.02, 4.59, 21.12], [-0.44, 0.26, 20.7], [-1.02, 7.55, 20.57], [-4.04, 6.87, 20.27], [-9.67, 6.78, 20.41], [-1.53, 2.61, 20.39], [-2.07, 5.15, 20.25], [-2.75, 9.51, 19.72], [-4.22, 4.06, 19.04], [-4.62, 8.46, 18.32], [-11.09, 6.11, 18.51], [-2.66, 6.51, 18.14], [-8.51, 6.77, 18.11], [-5.91, 6.23, 18.31], [-0.9, 8.49, 18.09], [-1.5, 4.1, 18.02], [-10.02, 9.53, 29.23], [-5.13, 0.29, 29.11], [0.0, 2.58, 28.83], [-3.35, 2.16, 28.99], [-8.72, 1.98, 29.13], [-6.18, 2.66, 28.59], [-6.87, 5.18, 28.86], [-7.49, 9.57, 28.18], [-8.9, 4.12, 27.64], [-9.67, 8.46, 26.97], [-10.22, 1.18, 26.92], [-1.97, 1.91, 26.92], [-7.69, 1.92, 26.78], [-5.03, 1.19, 26.62], [-11.18, 3.58, 26.45], [-6.39, 4.09, 26.05], [-7.71, 9.49, 25.43], [-8.55, 5.15, 25.08], [-9.07, 2.66, 24.78], [-0.82, 1.9, 24.69], [-6.47, 1.91, 24.65], [-3.83, 2.63, 24.56], [-10.0, 0.26, 24.33], [-5.17, 9.49, 23.92], [-6.53, 4.1, 23.29], [-7.35, 8.45, 22.87], [-7.89, 1.2, 22.65], [-10.89, 1.91, 22.51], [-5.25, 1.89, 22.53], [-8.31, 6.0, 22.46], [-8.82, 3.55, 22.13], [-9.65, 9.01, 21.81], [-5.38, 9.48, 21.1], [-6.1, 5.14, 20.71], [-6.66, 2.67, 20.53], [-9.72, 1.99, 20.25], [-4.04, 1.89, 20.39], [-7.16, 7.48, 20.38], [-7.74, 0.29, 20.24], [-8.42, 4.61, 19.64], [-9.8, 8.93, 19.0], [-10.31, 3.6, 18.23], [-5.47, 1.19, 18.46], [-8.34, 1.66, 18.14], [-2.87, 1.96, 18.13], [-0.27, 1.32, 18.3], [-6.53, 3.63, 18.01], [-7.12, 8.95, 18.06]], "largest_force_eV_per_A": 0.075}, "run_times": ["structure search with the learned potential PET-MAD and D3 (176 atoms): 443 s on 16 vCPUs (AMD EPYC).", "r²SCAN+rVV10 relaxation of a slab in our DFT code, 7 runs (80 to 176 atoms): 178 to 709 s each on 16 vCPUs (AMD EPYC, Intel Xeon).", "r²SCAN+rVV10 single point of a slab in our DFT code, 3 runs (176 atoms): 267 to 456 s each on 60 vCPUs (AMD EPYC).", "r²SCAN+rVV10 single point of a slab in our DFT code, 4 runs (80 to 96 atoms): 64 to 288 s each on 16 vCPUs (AMD EPYC, Intel Xeon)."]}